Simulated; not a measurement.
{"formula": "Na2MnZr2S6", "space_group": "C2/m", "property": "magnetic ordering temperature, exchange couplings and magnons", "method": {"name": "r²SCAN fit to collinear orders' energies, with a classical Monte Carlo", "program": "The DFT code and UppASD 6.0.2", "known_error": "On insulators in our tests, it came within a quarter of the measured ordering temperature for 8 of 17, and was mostly too high."}, "notes": ["These values belong to the calculated collinear order, which may well not be the real one, and another order would have others.", "The couplings are from the energies of collinear orders, with the relaxed crystal held. 10 runs were made, in cells of up to 22 atoms. The k-meshes have 18 to 24 points.", "The model leaves out anisotropy, which can hold a collinear order against a small gain.", "The Curie–Weiss temperature is much rougher than an ordering temperature, and can have the wrong sign where couplings compete.", "A coupling's neighbours are the number of such pairs that an atom of its first site has, on average.", "With the same couplings, quantum spins S would have mean-field and Curie–Weiss temperatures (S + 1)/S times as large as these classical ones.", "For Cr, Mn, Fe and Ni, r²SCAN's couplings are about 1.2 to 2.2 times too strong (judging by Alaei et al., arXiv:2504.15764). Classical spins order too low, which partly hides that in the temperature.", "The remaining notes are on the crystal's structure and ground state.", "r²SCAN can choose the wrong magnetic order, or give one to a crystal that really has none."], "caution": "Some of these results are doubtful; see the notes after them.", "values": {"neel_temperature_K": null, "mean_field_temperature_K": null, "curie_weiss_temperature_K": -16, "model_keeps_the_order": false, "magnon_bandwidth_meV": null, "mean_spins_with_what_they_induce_μB": {"Mn": 5.0}, "chief_couplings": [{"pair": "Mn–Mn", "distance_Å": 6.42, "neighbours": 2, "spins": "opposed", "J_meV": -0.74}, {"pair": "Mn–Mn", "distance_Å": 6.46, "neighbours": 4, "spins": "half opposed", "J_meV": -0.62}, {"pair": "Mn–Mn", "distance_Å": 7.01, "neighbours": 2, "spins": "opposed", "J_meV": 0.0}, {"pair": "Mn–Mn", "distance_Å": 7.96, "neighbours": 2, "spins": "parallel", "J_meV": -0.04}, {"pair": "Mn–Mn", "distance_Å": 8.8, "neighbours": 4, "spins": "half opposed", "J_meV": -0.02}]}, "structure": {"cell": {"a": 6.418, "b": 11.214, "c": 7.015, "beta": 107.5}, "sites": [["Na", "4g", 0, 0.1642, 0], ["Mn", "2c", 0, 0, 0.5], ["Zr", "4h", 0, 0.3337, 0.5], ["S", "4i", 0.2647, 0, 0.2865], ["S", "8j", 0.2398, 0.1705, 0.7157]], "relaxed_in": "r²SCAN", "starting_structure": "a calculated one from the Alexandria database"}, "ground_state": {"method": "r²SCAN", "program": "dft", "energy_above_hull_meV_per_atom": 1, "magnetic_order": "antiferromagnetic"}, "notes_on_the_results": {"notes": ["They are fitted to E = −Σ J e·e over pairs of unit vectors, so a positive J favours parallel spins. There are 5 couplings, out to 8.8 Å, which take in those of longer bonds. They have as many terms as there are energies, so nothing tests the fit. One of the orders lies 0.08 meV per spin below the calculated order.", "All of one atom's couplings add up to: Mn +1.41 meV. In such a sum each counts as positive where it favours this order. In the model, parallel spins lie 2.8 meV per spin above this order, with the structure held.", "Cooled in UppASD, the model ends in a spiral or canted state, 0.34 meV per spin below this order. That gain is 32.6% of the cooled state's energy. In that state the Mn–Mn pairs at 6.46 Å that are parallel in this order have a mean cosine of −0.38, and the Mn–Mn pairs at 6.46 Å that are opposed in this order have a mean cosine of −0.43.", "In a classical Monte Carlo (UppASD) the cooled state orders at 3.4 K, against 8.0 K in mean field. Since that state isn't the collinear order that was calculated, neither of its temperatures is given as a value.", "The remaining notes are on the crystal's structure and ground state.", "Without a U, the gap in r²SCAN of a compound with moments on an open d shell can be several times too narrow."]}, "run_times": {"this_property": ["r²SCAN single point, 8 runs (22 atoms, spin-polarised): from 8 s (18 k-points) to 15 s (24 k-points) on 16 vCPUs, summing to 98 s.", "r²SCAN single point, 2 runs (22 atoms, 18 k-points, spin-polarised): 25 to 31 s each on 4 vCPUs (Intel Xeon).", "UppASD, classical Heisenberg Monte Carlo temperature scan with the model's ground state (2 spins and 14 couplings per cell, supercells of some thousands of spins): 40 s on 16 vCPUs (AMD EPYC).", "Together these used 41 vCPU-minutes."]}}